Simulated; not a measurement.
{"formula": "Lu3NbO7", "space_group": "P-1", "property": "Seebeck coefficient against doping and temperature", "of": {"carriers": "holes"}, "method": {"name": "Boltzmann equation at a constant relaxation time, on HSE06's bands with spin–orbit coupling, as our own script fitted them to its levels and r²SCAN's", "program": "The DFT code and BoltzTraP2 26.3.1", "known_error": "In our only tests with gaps over 1 eV in r²SCAN, on three oxides and TiCoSb, whose gaps reach 2.2 eV, it fell short of all 14 measured coefficients, typically by a third."}, "notes": ["BoltzTraP2 interpolated the bands from 265 k-points that symmetry leaves distinct, and misses further points near the edges by about 1 meV.", "Each mass is that of one parabolic band with as many holes and the same conductivity or Seebeck coefficient.", "The values without an axis are for grains of all orientations side by side. In so low a symmetry the axes are the conductivity's principal ones, which are found anew at each doping and temperature.", "While one sign of carrier conducts, the coefficient depends on how the relaxation time changes with energy, and not on its length. The second set of values has scattering in proportion to the density of states, which in doped crystals missed measurements by more, nearly always falling short, and sometimes had the wrong sign.", "Doping only moves the Fermi level in the static crystal's bands, which is crude at 10²¹ per cm³. Phonon drag and polarons are left out, and whether the crystal can be so doped or so heated isn't calculated.", "The remaining notes are on the crystal's structure and ground state.", "In a wide-gap oxide of Ti, V, Nb, Ta, Mo or W, the gap in r²SCAN is typically 0 to 15% below the measured edge of absorption, by our tests."], "caution": "Some of these results are doubtful; see the notes after them.", "structure": {"cell": {"a": 6.228, "b": 6.35, "c": 7.438, "alpha": 73.33, "beta": 89.55, "gamma": 82.2}, "sites": [["Lu", "2i", 0.2651, 0.4609, 0.3851], ["Lu", "2i", 0.2675, 0.4527, 0.8953], ["Lu", "2i", 0.4539, 0.993, 0.749], ["Nb", "1a", 0, 0, 0], ["Nb", "1b", 0, 0, 0.5], ["O", "2i", 0.0729, 0.6614, 0.1104], ["O", "2i", 0.0789, 0.6765, 0.5447], ["O", "2i", 0.0963, 0.9482, 0.7641], ["O", "2i", 0.2937, 0.0687, 0.0204], ["O", "2i", 0.2948, 0.0742, 0.4467], ["O", "2i", 0.4441, 0.3463, 0.6661], ["O", "2i", 0.4632, 0.36, 0.1592]], "relaxed_in": "r²SCAN", "starting_structure": "a guess, made by putting other elements into another crystal's structure, and relaxing or resizing it with learned potentials"}, "values": {"net_doping_per_cm3": [1e+18, 1e+19, 1e+20, 1e+21], "seebeck_coefficient_microvolt_per_K": {"300 K": [639, 442, 253, 97], "600 K": [746, 548, 351, 164], "900 K": [797, 599, 401, 207]}, "seebeck_coefficient_with_scattering_by_density_of_states_microvolt_per_K": {"300 K": [544, 346, 156, 9], "600 K": [664, 466, 270, 89], "900 K": [733, 534, 337, 150]}, "seebeck_coefficient_by_axis_microvolt_per_K": {"best conducting": {"300 K": [633, 435, 246, 90], "600 K": [737, 539, 342, 154], "900 K": [786, 588, 390, 196]}, "second": {"300 K": [642, 445, 257, 109], "600 K": [754, 556, 360, 177], "900 K": [813, 615, 417, 227]}, "third": {"300 K": [685, 487, 294, 116], "600 K": [780, 581, 383, 189], "900 K": [818, 620, 422, 223]}}, "conductivity_over_relaxation_time_1e18_per_ohm_m_s": {"300 K": [0.013, 0.13, 1.2, 7.6], "600 K": [0.0061, 0.061, 0.59, 4.8], "900 K": [0.004, 0.04, 0.39, 3.5]}, "conductivity_over_relaxation_time_by_axis_1e18_per_ohm_m_s": {"best conducting": {"300 K": [0.027, 0.26, 2.5, 15], "600 K": [0.012, 0.12, 1.2, 9.2], "900 K": [0.0076, 0.075, 0.74, 6.4]}, "second": {"300 K": [0.0078, 0.077, 0.73, 5.1], "600 K": [0.0039, 0.039, 0.39, 3.3], "900 K": [0.0027, 0.027, 0.27, 2.5]}, "third": {"300 K": [0.0034, 0.034, 0.33, 2.5], "600 K": [0.0023, 0.022, 0.22, 1.9], "900 K": [0.0017, 0.017, 0.17, 1.5]}}, "fermi_level_below_the_valence_band_top_eV": {"300 K": [-0.13, -0.07, 0.0, 0.08], "600 K": [-0.34, -0.22, -0.1, 0.03], "900 K": [-0.57, -0.39, -0.21, -0.03]}, "conductivity_mass_in_electron_masses": {"300 K": [2.2, 2.3, 2.4, 3.7], "600 K": [4.6, 4.6, 4.7, 5.9], "900 K": [7.1, 7.1, 7.2, 8.2]}, "seebeck_mass_in_electron_masses": {"300 K": [3.1, 3.1, 3.2, 3.5], "600 K": [3.5, 3.5, 3.5, 3.5], "900 K": [3.5, 3.5, 3.5, 3.4]}, "highest_power_factor_over_relaxation_time_1e10_W_per_m_K2_s": {"300 K": 9.4, "600 K": 13, "900 K": 15}, "doping_at_that_power_factor_per_cm3": {"300 K": 4e+20, "600 K": 7e+20, "900 K": 1e+21}, "seebeck_coefficient_at_that_power_factor_microvolt_per_K": {"300 K": 162, "600 K": 188, "900 K": 207}, "gap_of_these_bands_eV": 4.29}, "ground_state": {"method": "r²SCAN", "program": "dft", "energy_above_hull_meV_per_atom": 27, "magnetic_order": "none"}, "notes_on_the_results": {"notes": ["The bands are r²SCAN's, corrected by a fit to HSE06's own levels at 52 k-points. Near the edges the fit misses a point that is left out of it by about 9 meV, on average.", "The bands have a gap of 4.29 eV, against a gap of 2.96 eV in r²SCAN with spin–orbit coupling.", "Within 0.3 eV of their top, the valence bands have maxima at Γ (one valley), at a point near k = (0.45, 0.2, −0.17) (2 valleys, 0.05 eV lower) and at the zone-boundary point k = (0.5, 0.5, 0) (one valley, 0.18 eV lower). Here k is in the reciprocal axes of the conventional cell. Valleys with a barrier of under 15 meV between them count as one.", "The highest power factor is sought among the dopings of 10¹⁷ to 10²¹ per cm³ that give the coefficient the carriers' own sign, and leave the Fermi level within 0.5 eV of the gap. At 900 K it is still rising at one of those limits."]}, "run_times": {"this_property": ["r²SCAN+SOC single point with band energies, 9 runs (22 atoms, 36 k-points): from 20 s (bands at 7 k-points) to 47 s (bands at 48 k-points) on 16 vCPUs (AMD EPYC), summing to 5.6 min.", "Gaussian-process model of a hybrid's correction to the bands, 4 runs: 2 to 4 s each on 4 vCPUs (Intel Xeon), summing to 11 s.", "HSE06+SOC single point with band energies, 7 runs (22 atoms, 18 k-points, bands at 6 k-points, light settings): 85 to 98 s each on 32 vCPUs (AMD EPYC), summing to 11 min.", "BoltzTraP2, band interpolation and Boltzmann transport (22 atoms, 19 bands, 265 irreducible k-points): 7 s on 4 vCPUs (Intel Xeon).", "BoltzTraP2, band interpolation and search for valleys (22 atoms, 19 bands, 265 irreducible k-points): 3 s on 4 vCPUs (Intel Xeon).", "Together these used 7.2 vCPU-hours."]}}